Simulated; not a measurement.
{"conductor": "NiAl (CsCl type)", "grain_boundary": "asymmetric 24.7° tilt boundary about [110], (-6 6 5)/(-7 7 1)", "series": ["Asymmetric tilt boundaries about [110] in NiAl (CsCl type)", "The asymmetric 24.7° tilt boundary about [110], (-6 6 5)/(-7 7 1) in cubic conductors"], "method_of_the_energies": "Plane-wave PAW DFT in our DFT code, at 0 K, without vibrations or spin–orbit coupling. The periodic cell has 348 atoms, and two boundaries about 26 Å apart, which an inversion makes alike. r²SCAN relaxed its atoms (to 0.015 eV/Å, on a coarser mesh, and without the program's test for saddles) and its third vector. The energies are single points on a mesh of 26 k-points in the whole zone, in a single layer along the normal, with a Gaussian smearing of 0.15 eV extrapolated to none, and with the search for lower electronic states on. Those in PBEsol and RPBE are on r²SCAN's structures, scaled evenly to each method's own bulk volume. The plane waves fade out smoothly around 480 eV in r²SCAN, 450 eV in PBEsol and 450 eV in RPBE. The boundary's energy is the excess over the perfect crystal, strained as each grain is, on the same k-points in the plane, so that much of their error cancels.", "method_of_the_resistance": "Landauer transmission at zero bias between two semi-infinite perfect crystals, from plane-wave PAW DFT in our DFT code, in r²SCAN, PBEsol and LAK (the meta-GGA of Lebeda, Aschebrock and Kümmel), all on one structure. The junction's potential comes from a slab of 382 atoms, with about 15 Å or more of each crystal, k-points that span 38 Å or more, a Gaussian smearing of 0.1 eV and no search for lower electronic states. Each crystal's potential comes from a bulk run of its own. The plane waves fade out smoothly around 480 eV in r²SCAN, 360 eV in PBEsol and 570 eV in LAK. The conductance per area, G, is averaged over the electrons' energies at 300 K, with the atoms at rest, and is summed over 74 inequivalent k-points in r²SCAN, on a fixed mesh of 24×6. With G₁ and G₂ the perfect crystals' ballistic conductances, the specific resistance is 1/G − (1/G₁ + 1/G₂)/2, a formula that takes the arriving electrons' directions to be randomised. 1 fΩ m² is 10⁻¹⁵ Ω m². The junction is one boundary of the periodic cell, cut midway to the next on each side, and not relaxed again. The program's second, refined self-consistent run was left out.", "structure_found_by": "Learned potentials only proposed the structures. 4 independent searches, and one more from their best, made 13,393 trials on the learned NEP89 and PET-MAD-XS, many with annealing, that varied the grains' slide and the boundary's number of atoms, and exchanged unlike atoms, at the crystal's own composition. The learned PET-MAD ranked the best, and another learned potential annealed the lowest again. r²SCAN relaxed 16 candidates, and this is the lowest that ended soundly, as the relaxation's mesh ranked them. No larger repeat was tried, and the search kept the boundary to a layer about 10 Å thick.", "tests": "These tests began from our usual meshes, which have a single layer of k-points along the normal. We tested one randomly drawn high-angle boundary in each of nine conductors, in r²SCAN. Grains about 1.7 times as thick changed the energy by at most 3%. Outside MoSi2, they changed the resistance by 4% in Cu and by under 2% in the rest. In six, 18 Å of each crystal in place of 11, and a finer sum over k-points, each changed the resistance by under 1%. MoSi2's changed by 7% with a longer slab and by 2% with a finer sum. Searches twice as long, from other seeds, changed the energy by at most 1.9% for eight boundaries in elemental metals and eight in compounds, but two of their resistances by 5 and 9%. For one boundary each in CoAl, RhAl, IrAl, NiSi and NiSi2, 22 Å of each crystal in place of 15 changed the resistance by at most 0.4%, though a crystal's potential had strayed by up to 0.5 eV. On 15 ordered grain boundaries in 11 conductors, 25 Å of each crystal in the slab changed the resistance by at most 0.5%. As a second code, SIESTA with TBtrans repeated 21 of our smaller general boundaries and faults in PBEsol, on the same structures and by the same formula. Of those, 9 had guests, and all were drawn at random. Our DFT code's whole resistance differed from SIESTA's by a median 0.9%, and by at most 19%.", "lab_check": "We found no usable measurement of the resistance of a boundary or fault in such a compound. On elemental metals' clean boundaries this method missed its lab check, as in earlier studies, since real polycrystals resisted up to several times as much. These energies haven't been compared with measurements.", "geometry": {"chosen": "As one of a series of tilts about [110], with unlike planes on the two sides.", "lower grain": {"plane": "(-6 6 5)", "along_x": "[-1 -1 0]"}, "upper grain": {"plane": "(-7 7 1)", "along_x": "[-1 -1 0]"}, "disorientation_deg": 24.7, "that_smallest_equivalent_rotation's_axis_from_the_boundary's_normal_deg": 90, "within_Brandon's_limit_of": "Σ19, at 1.8° from it", "largest_strain_of_either_grain_in_the_plane_percent": 0.51, "r²SCAN_lattice_constants_A": [2.864, 2.864, 2.864]}, "doubts": ["Some of these results are doubtful; see the notes after them."], "energy_J_m2": {"r²SCAN": 1.37, "PBEsol": 1.27, "RPBE": 1.14}, "second_code": {"about": "The energy in J/m², from r²SCAN single points without spin in both programs, on the same structures and the same coarser k-points. VASP's cutoff is 600 eV.", "our DFT code": 1.415, "VASP": 1.413, "difference_percent": -0.1}, "resistance": {"r²SCAN": {"specific_resistance_fOhm_m2": 0.771, "conductance_per_fOhm_m2": 0.5809, "perfect_crystal's_ballistic_conductance_per_fOhm_m2": {"lower grain": 1.07, "upper grain": 1.03}, "percent_of_channels_reflected": {"lower grain": 45.8, "upper grain": 43.8}, "percent_that_must_reflect_for_want_of_a_channel_at_the_same_wavevector_of_this_cell": {"lower grain": 6.0, "upper grain": 2.0}, "change_in_the_resistance_on_every_other_k_point_percent": -2.0}, "PBEsol": {"specific_resistance_fOhm_m2": 0.744, "conductance_per_fOhm_m2": 0.5915, "perfect_crystal's_ballistic_conductance_per_fOhm_m2": {"lower grain": 1.08, "upper grain": 1.04}, "percent_of_channels_reflected": {"lower grain": 45.0, "upper grain": 43.0}, "percent_that_must_reflect_for_want_of_a_channel_at_the_same_wavevector_of_this_cell": {"lower grain": 6.0, "upper grain": 2.0}, "change_in_the_resistance_on_every_other_k_point_percent": -1.5}, "LAK": {"specific_resistance_fOhm_m2": 0.811, "conductance_per_fOhm_m2": 0.5676, "perfect_crystal's_ballistic_conductance_per_fOhm_m2": {"lower grain": 1.07, "upper grain": 1.03}, "percent_of_channels_reflected": {"lower grain": 47.0, "upper grain": 45.0}, "percent_that_must_reflect_for_want_of_a_channel_at_the_same_wavevector_of_this_cell": {"lower grain": 6.0, "upper grain": 2.0}, "change_in_the_resistance_on_every_other_k_point_percent": -1.9}}, "its_range_across_methods_as_percent_of_their_mean": 8.6, "resistivity_that_one_such_boundary_across_a_line_every_10_nm_would_add_uOhm_cm": {"r²SCAN": 7.71, "PBEsol": 7.44, "LAK": 8.11}, "resistance_over_that_of_a_wall_that_scatters_every_electron_at_random": {"r²SCAN": 0.81, "PBEsol": 0.79, "LAK": 0.85}, "copper_by_the_same_methods": {"of": "the same boundary", "specific_resistance_fOhm_m2": {"r²SCAN": 0.223, "PBEsol": 0.222, "LAK": 0.23}, "this_one's_over_that": {"r²SCAN": 3.5, "PBEsol": 3.4, "LAK": 3.5}}, "another_form_of_this_boundary": {"about": "In r²SCAN, the highest form on which one of the searches ended, as the relaxation's mesh ranked them.", "energy_J_m2": 1.4, "specific_resistance_fOhm_m2": 0.665}, "the_boundary": {"about": "In r²SCAN, against the perfect crystal with as many atoms. An atom is disturbed if its dozen or so nearest neighbours lie, as a root mean square, over 0.25 Å from their places on either side, where one of the wrong element counts as missing.", "repeat's_area_A2": 81.2, "excess_volume_A3_per_A2": 0.37, "disturbed_atoms_per_nm2": 53.0, "thickness_of_their_layer_A": 8.3, "change_in_pairs_within_2.67_A_per_nm2": {"Al–Al": 2.5, "Al–Ni": -39.4, "Ni–Ni": 18.5}, "shortest_distances_A": {"Al–Al": {"here": 2.6, "in_the_bulk": 2.86}, "Al–Ni": {"here": 2.26, "in_the_bulk": 2.48}, "Ni–Ni": {"here": 2.33, "in_the_bulk": 2.86}}, "roomiest_hole's_distance_to_its_atoms_A": {"here": 2.07, "in_the_bulk": 1.6}}, "structure": {"repeat_in_the_plane_A": [[4.05, 0.0, 0.0], [2.025, 20.0461, 0.0]], "lower_crystal": {"fills_the_heights_below_A": -0.073, "vectors_A": [[-4.05, 0.0, 0.0], [-2.025, -20.0461, 0.0], [-2.025, -3.5122, 0.2904]], "atoms_A": [["Ni", 3.038, 10.023, 0.0], ["Al", 1.013, 11.265, 0.726]]}, "atoms_between_A": [["Ni", 3.038, 10.023, 0.0], ["Al", 5.062, 18.286, 0.122], ["Ni", 1.012, 6.52, 0.307], ["Al", 3.038, 14.768, 0.411], ["Ni", 3.038, 3.014, 0.608], ["Al", 5.062, 11.262, 0.72], ["Ni", 3.037, 19.533, 0.866], ["Al", 3.037, 7.759, 1.031], ["Ni", 5.063, 16.016, 1.135], ["Al", 1.012, 4.248, 1.33], ["Ni", 3.037, 12.5, 1.441], ["Al", 3.037, 0.736, 1.601], ["Ni", 1.012, 9.005, 1.753], ["Al", 3.037, 17.26, 1.857], ["Ni", 3.037, 5.487, 2.052], ["Al", 5.062, 13.742, 2.151], ["Ni", 1.012, 1.984, 2.355], ["Al", 3.037, 10.236, 2.475], ["Ni", 5.062, 18.505, 2.589], ["Al", 1.012, 6.73, 2.768], ["Ni", 3.037, 14.989, 2.867], ["Al", 3.037, 3.217, 3.08], ["Ni", 5.062, 11.48, 3.195], ["Al", 3.037, 19.75, 3.326], ["Ni", 3.037, 7.964, 3.503], ["Al", 5.062, 16.229, 3.592], ["Ni", 1.013, 4.455, 3.799], ["Al", 3.037, 12.717, 3.917], ["Ni", 3.037, 0.943, 4.076], ["Al", 1.012, 9.212, 4.223], ["Ni", 3.037, 17.473, 4.318], ["Al", 3.038, 5.696, 4.515], ["Ni", 5.062, 13.951, 4.596], ["Al", 1.012, 2.195, 4.832], ["Ni", 3.037, 10.453, 4.95], ["Al", 5.062, 18.713, 5.054], ["Ni", 1.013, 6.931, 5.223], ["Al", 3.037, 15.193, 5.328], ["Ni", 3.038, 3.443, 5.556], ["Al", 5.062, 11.697, 5.668], ["Ni", 3.038, 19.954, 5.783], ["Al", 3.037, 8.193, 5.961], ["Ni", 5.062, 16.434, 6.045], ["Al", 1.012, 4.669, 6.283], ["Ni", 3.037, 12.926, 6.415], ["Al", 3.037, 1.177, 6.538], ["Ni", 1.012, 9.451, 6.699], ["Al", 3.037, 17.679, 6.782], ["Ni", 3.037, 5.916, 6.969], ["Al", 5.062, 14.167, 7.032], ["Ni", 1.012, 2.434, 7.34], ["Al", 3.037, 10.685, 7.446], ["Ni", 5.062, 18.938, 7.505], ["Al", 1.012, 7.159, 7.646], ["Ni", 3.037, 15.384, 7.797], ["Al", 3.037, 3.645, 8.078], ["Ni", 5.062, 11.951, 8.123], ["Al", 1.012, 0.119, 8.235], ["Ni", 3.037, 8.426, 8.426], ["Al", 5.062, 16.687, 8.461], ["Ni", 1.012, 4.878, 8.772], ["Al", 3.037, 13.093, 8.993], ["Ni", 3.037, 1.336, 8.993], ["Al", 1.012, 9.695, 9.196], ["Ni", 3.037, 17.895, 9.26], ["Ni", 5.062, 14.475, 9.379], ["Al", 3.037, 6.098, 9.443], ["Al", 1.012, 2.653, 9.822], ["Ni", 3.037, 10.819, 9.975], ["Ni", 1.012, 7.294, 9.975], ["Al", 5.062, 19.089, 10.048], ["Al", 3.037, 15.56, 10.231], ["Ni", 5.062, 12.32, 10.559], ["Ni", 1.013, 0.263, 10.632], ["Ni", 3.038, 3.937, 10.735], ["Ni", 5.062, 16.732, 10.864], ["Al", 3.038, 8.607, 10.882], ["Al", 1.013, 5.261, 11.327], ["Al", 3.038, 1.554, 11.363], ["Al", 3.037, 18.1, 11.746], ["Al", 3.037, 12.472, 11.836], ["Ni", 3.038, 6.44, 11.88], ["Al", 5.062, 10.394, 11.891], ["Al", 5.062, 14.376, 11.94], ["Ni", 1.013, 8.052, 12.18], ["Ni", 1.012, 3.024, 12.264], ["Ni", 3.037, 15.612, 12.63], ["Ni", 5.063, 19.396, 12.822], ["Al", 1.012, 0.734, 12.995], ["Al", 5.062, 16.96, 13.138], ["Al", 3.037, 4.54, 13.364], ["Ni", 5.062, 12.32, 13.421], ["Ni", 3.036, 2.131, 13.575], ["Ni", 1.013, 6.219, 13.661], ["Al", 3.038, 8.006, 13.715], ["Ni", 1.012, 9.505, 14.123], ["Al", 3.037, 10.888, 14.179], ["Al", 3.037, 13.619, 14.344], ["Ni", 5.062, 14.976, 14.477], ["Al", 3.037, 16.391, 14.899], ["Al", 3.037, 19.126, 15.012], ["Ni", 5.061, 17.845, 15.22], ["Al", 1.012, 2.068, 15.231], ["Ni", 3.037, 0.447, 15.247], ["Ni", 3.038, 6.193, 15.488], ["Al", 1.012, 4.807, 15.554], ["Ni", 3.037, 3.459, 15.6], ["Al", 1.012, 7.663, 15.741], ["Ni", 3.037, 9.156, 15.936], ["Al", 5.063, 10.592, 16.171], ["Al", 5.063, 13.329, 16.327], ["Ni", 3.038, 11.973, 16.431], ["Ni", 3.037, 14.673, 16.629], ["Al", 5.063, 16.107, 16.814], ["Ni", 3.038, 17.606, 16.985], ["Ni", 1.012, 0.416, 17.169], ["Al", 5.063, 19.064, 17.198], ["Al", 3.038, 1.796, 17.326], ["Ni", 1.013, 3.238, 17.449], ["Al", 3.038, 4.697, 17.605], ["Ni", 1.013, 6.09, 17.712], ["Al", 3.038, 7.476, 17.782], ["Ni", 1.013, 8.87, 17.957], ["Al", 3.039, 10.28, 18.174], ["Ni", 5.064, 11.749, 18.311], ["Al", 3.04, 13.148, 18.529], ["Ni", 5.065, 14.523, 18.643], ["Al", 3.04, 15.956, 18.798], ["Ni", 5.065, 17.38, 18.941], ["Al", 3.04, 18.837, 19.111], ["Ni", 3.04, 0.231, 19.27], ["Al", 1.015, 1.625, 19.349], ["Ni", 3.04, 3.048, 19.462], ["Al", 1.016, 4.461, 19.607], ["Ni", 3.041, 5.885, 19.752], ["Al", 1.016, 7.286, 19.875], ["Ni", 3.042, 8.671, 20.036], ["Al", 1.017, 10.089, 20.174], ["Ni", 3.042, 11.497, 20.328], ["Al", 5.067, 12.922, 20.518], ["Ni", 3.042, 14.352, 20.672], ["Al", 5.068, 15.764, 20.806], ["Ni", 3.043, 17.189, 20.957], ["Al", 5.068, 18.615, 21.096], ["Ni", 1.018, 0.003, 21.252], ["Al", 3.043, 1.433, 21.386], ["Ni", 1.019, 2.842, 21.508], ["Al", 3.044, 4.25, 21.635], ["Ni", 1.019, 5.664, 21.769], ["Al", 3.044, 7.074, 21.924], ["Ni", 1.019, 8.482, 22.069], ["Al", 3.044, 9.894, 22.211], ["Ni", 5.069, 11.301, 22.37], ["Al", 3.044, 12.721, 22.519], ["Ni", 5.069, 14.145, 22.676], ["Al", 3.045, 15.567, 22.825], ["Ni", 5.07, 16.989, 22.965], ["Al", 3.045, 18.411, 23.107], ["Ni", 5.07, 19.834, 23.246], ["Al", 1.021, 1.213, 23.392], ["Ni", 3.046, 2.632, 23.539], ["Al", 1.021, 4.044, 23.668], ["Ni", 3.046, 5.453, 23.799], ["Al", 1.021, 6.863, 23.951], ["Ni", 3.046, 8.277, 24.092], ["Al", 1.021, 9.692, 24.242], ["Ni", 3.046, 11.108, 24.395], ["Al", 5.072, 12.529, 24.536], ["Ni", 3.047, 13.949, 24.693], ["Al", 5.072, 15.372, 24.836], ["Ni", 3.047, 16.792, 24.977], ["Al", 5.072, 18.208, 25.128], ["Ni", 3.047, 19.624, 25.257], ["Al", 3.048, 0.99, 25.407], ["Ni", 1.023, 2.41, 25.549]], "upper_crystal": {"fills_the_heights_above_A": 25.621, "vectors_A": [[-4.05, 0.0, 0.0], [-2.025, -20.0461, 0.0], [0.0, 2.8346, 0.2884]], "atoms_A": [["Ni", 1.023, 2.41, 25.549], ["Al", -1.002, 3.827, 25.693]]}}, "notes_on_the_results": {"doubts": ["Fewer than two of the independent searches ended on a form that r²SCAN puts within 0.03 J/m² of this one, so a lower one may well exist.", "In r²SCAN another form, within 0.03 J/m² of this one, resists 14% less."]}, "run_times": ["r²SCAN relaxation of the bulk, in our DFT code (2 atoms): 6 s on 16 vCPUs (AMD EPYC).", "r²SCAN relaxation of the two strained crystals, in our DFT code (2 atoms): 16 s on one H100.", "search for the boundary's low forms, on the learned potentials NEP89, PET-MAD-XS and PET-MAD, 5 runs: 9,937 to 10,032 s each on 32 vCPUs (AMD EPYC, Intel Xeon).", "anneals by molecular dynamics, and relaxations with a learned potential, and not DFT, 3 runs (330 to 352 atoms): 772 to 850 s each on one shared H100.", "r²SCAN relaxation of a form of the boundary, in our DFT code, 9 runs (330 to 352 atoms): 19 to 27 s each on one H100.", "r²SCAN single points of the grains' perfect crystals, in our DFT code (2 atoms): 10 s on 16 vCPUs (Intel Xeon 6975P-C).", "r²SCAN relaxation of a form of the boundary, in our DFT code, 7 runs (330 to 336 atoms): 327 to 1,013 s each on 16 vCPUs (AMD EPYC, Intel Xeon, Intel Xeon 6975P-C).", "r²SCAN single point of the bicrystal, in our DFT code, 2 runs (332 to 348 atoms): 91 to 123 s each on one H100.", "r²SCAN single points of the grains' perfect crystals, in our DFT code (2 atoms): 15 s on one H100.", "PBEsol relaxation of the bulk, in our DFT code (2 atoms): 6 s on 16 vCPUs (AMD EPYC).", "PBEsol single point of the bicrystal, in our DFT code (348 atoms): 60 s on one H100.", "PBEsol single points of the grains' perfect crystals, in our DFT code (2 atoms): 13 s on one H100.", "RPBE relaxation of the bulk, in our DFT code (2 atoms): 6 s on 16 vCPUs (AMD EPYC).", "RPBE single point of the bicrystal, in our DFT code (348 atoms): 59 s on one H100.", "RPBE single points of the grains' perfect crystals, in our DFT code (2 atoms): 12 s on one H100.", "r²SCAN transmission in our DFT code, 2 runs (374 to 382 atoms): 233 s each on one H100.", "PBEsol transmission in our DFT code (382 atoms): 207 s on one H100.", "LAK transmission in our DFT code (382 atoms): 286 s on one H100."]}